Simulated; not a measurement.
{"formula": "Na3AlH6", "space_group": "P2_1/c", "property": "refractive index and optical absorption", "method": {"name": "r²SCAN by independent particles, moved to HSE06's gap, without excitons, local fields, phonons or spin–orbit coupling", "program": "dft", "known_error": "In our tests on 54 crystals with direct gaps over 1.2 eV, it missed the refractive index measured below the gap by 3% on average, while Abbe numbers were about a quarter too high, and absorption near the edge was often only half the measured."}, "notes": ["The onsets share the error of HSE06's gap. In our tests on 150 semiconductors to which it gave 1 to 4 eV, HSE06 missed the measured gap by 0.3 eV on average, and was up to about 1 eV too narrow in ionic ones.", "The remaining notes are on the crystal's structure and ground state.", "The gap in r²SCAN is typically 20 to 30% too narrow, by our tests."], "values": {"refractive_index_at_long_wavelengths": 1.73, "electronic_permittivity": 3.0, "refractive_index_at_589_nm": 1.78, "birefringence_at_long_wavelengths": 0.003, "birefringence_at_589_nm": 0.003, "abbe_number": 24, "onset_of_direct_absorption_at_1_per_μm_eV": 5.07, "onset_above_band_gap_eV": 1.06, "onset_of_direct_absorption_at_10_per_μm_eV": 5.66, "direct_absorption_at_589_nm_per_μm": 0, "efficiency_of_an_ideal_solar_cell_0.5_μm_thick_by_direct_absorption_percent": 0.0}, "structure": {"cell": {"a": 5.312, "b": 5.503, "c": 9.297, "beta": 124.8}, "sites": [["Na", "2a", 0, 0, 0], ["Na", "4e", 0.2581, 0.0482, 0.7474], ["Al", "2d", 0.5, 0, 0.5], ["H", "4e", 0.1841, 0.045, 0.283], ["H", "4e", 0.2732, 0.6699, 0.0443], ["H", "4e", 0.3994, 0.2327, 0.0612]], "relaxed_in": "r²SCAN", "starting_structure": "a measured one, of the deuterated compound, from the Crystallography Open Database"}, "ground_state": {"method": "r²SCAN", "program": "dft", "energy_above_hull_meV_per_atom": 0, "magnetic_order": "none"}, "notes_on_the_results": {"notes": ["Every transition is moved up by 0.46 eV, which makes the least direct gap 4.00 eV, as in HSE06. That is also its band gap.", "The transition across r²SCAN's least direct gap, at Γ, is forbidden or nearly so: its Kane energy 2|p|²/m is under 0.01 eV. The first transition at that point whose mean Kane energy is 1 eV or more lies 2.06 eV higher.", "Direct absorption that is under 1 per μm, but can still matter in a thick piece, begins at the least direct gap of 4.00 eV.", "Some polarisation reaches 1 per μm at 4.97 eV, and at 5.14 eV all of them do, a spread of 0.18 eV. The first polarisation lies along b and the last at 6° from a, 90° apart.", "Up to 11 eV, the mean ε₂, smoothed, has a peak of 7.3 at 8.1 eV."]}, "run_times": {"this_property": ["HSE06 single point with band energies (20 atoms, 24 k-points, bands at 5 k-points): 12 s on 16 vCPUs (AMD EPYC).", "r²SCAN single point with independent-particle optics, 2 runs (20 atoms, 72 k-points): 10 s (1 k-point for the optics, 32 empty bands) and 2.5 min (53 empty bands) on 4 vCPUs (AMD EPYC).", "Together these used 14 vCPU-minutes."]}}